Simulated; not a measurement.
{"formula": "YCo3B2", "space_group": "P6/mmm", "property": "the elastic constants, and the bulk, shear and Young's moduli, in a hybrid", "method": {"name": "small strains in a hybrid, starting from the crystal as relaxed in r²SCAN0", "program": "dft", "run_in": "r²SCAN0", "in_general": "The crystal is strained slightly along each independent direction, in the hybrid that relaxed it and its own magnetic order. Each cell's atoms are relaxed on a coarse k-mesh, and r²SCAN's change of stress on a fine one corrects for that, except in a magnetic or correlated insulator, or where a strain nearly closes r²SCAN's gap. The moduli are Hill's means at 0 K. The DFT code relaxes the crystal and each strained cell's atoms, and gives the stresses. Our own scripts combine them and fit the constants.", "caveats": ["Those differ slightly, which adds to the error of any difference between the runs, and can by itself fail a check."]}, "caution": "Some of these results are doubtful; see the notes after them.", "structure": {"cell": {"a": 5.192, "c": 2.953}, "sites": [["Y", "1a", 0, 0, 0], ["Co", "3g", 0.5, 0, 0.5], ["B", "2c", "1/3", "2/3", 0]], "relaxed_in": "r²SCAN0", "starting_structure": "a measured one from the Crystallography Open Database"}, "values": {"bulk_modulus_in_GPa": null, "shear_modulus_in_GPa": null, "Young's_modulus_in_GPa": null}, "notes_on_the_results": {"notes": ["There are no reliable elastic constants in r²SCAN0. A strained cell lies 3.5 meV per atom lower than it would if its stress were linear in the strain, so the stresses give no reliable elastic constants. That can happen where a strain lets an open shell's orbitals or spins settle into another state, or where the crystal is near an instability.", "A linear fit to the stresses all the same gives, in GPa, C₁₁ = 247, C₁₂ = 64.1, C₁₃ = 65.2, C₃₃ = 295, C₄₄ = 131 (atoms relaxed under strains of about 2%, x along a and y in the plane of a and b, averaged over magnetic domains). Hill's mean of those gives a bulk modulus of 131 GPa and a shear modulus of 109 GPa. These numbers may be far off, and don't count as results."]}, "run_times": {"this_calculation": ["r²SCAN relaxation in a fixed cell for the elastic constants, 7 runs (12 atoms, 1,463 k-points, spin-polarised): from 4.1 min (5 steps) to 7.2 min (6 steps) on 16 vCPUs (AMD EPYC), summing to 42 min.", "r²SCAN0 relaxation in a fixed cell for the elastic constants, 7 runs (12 atoms, 48 k-points, spin-polarised): from 12 min (6 steps) to 59 min (10 steps) on 16 vCPUs, summing to 2.9 h.", "r²SCAN single point for the elastic constants, 13 runs (12 atoms, spin-polarised): from 11 s (48 k-points) to 20 s (72 k-points) on 4 vCPUs (AMD EPYC), summing to 3.2 min.", "r²SCAN single point for the elastic constants, 7 runs (12 atoms, 1,463 k-points, spin-polarised): 61 s to 3.9 min each on 16 vCPUs, summing to 14 min.", "r²SCAN0 single point for the elastic constants, 6 runs (12 atoms, 72 k-points, spin-polarised): 5.0 to 14 min each on 16 vCPUs, summing to 50 min.", "Together these used 75 vCPU-hours."]}}